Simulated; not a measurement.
{"formula": "InGa3Sn", "space_group": "P-1", "property": "band gap", "method": {"name": "HSE06, without phonons or spin–orbit coupling", "program": "dft", "known_error": "In our tests HSE06 closed several narrow gaps, of up to 0.3 eV, and an optical one of 0.75 eV. A zero can also be false where the real crystal has a lower symmetry."}, "notes": ["The remaining notes are on the crystal's structure and ground state.", "r²SCAN puts grey tin, the reference for Sn, about 0.1 eV per atom too far below white tin, the metal (against the real difference in Mehl et al., arXiv:2010.07168). So a metal's formation energy can be about 0.1 eV too high for each Sn atom, as our fit to measured intermetallics also finds, with a wide scatter. That changes its energy above the hull only where elemental Sn is a competing phase."], "caution": "The crystal's structure or ground state is in some doubt; see the notes after the results.", "values": {"band_gap_eV": 0.0, "band_gap_with_spin_orbit_eV": null}, "structure": {"cell": {"a": 4.755, "b": 6.628, "c": 8.712, "alpha": 117.53, "beta": 107.19, "gamma": 97.04}, "sites": [["In", "2i", 0.082, 0.275, 0.1349], ["Ga", "2i", 0.1809, 0.7897, 0.3424], ["Ga", "2i", 0.2601, 0.2597, 0.5114], ["Ga", "2i", 0.313, 0.7235, 0.6474], ["Sn", "2i", 0.4349, 0.2326, 0.8698]], "relaxed_in": "r²SCAN", "starting_structure": "a calculated one from the Alexandria database"}, "ground_state": {"method": "r²SCAN", "program": "dft", "energy_above_hull_meV_per_atom": 104, "band_gap_eV": 0.0, "band_gap_with_spin_orbit_eV": 0.0, "magnetic_order": "none"}, "notes_on_the_results": {"notes": ["HSE06 with spin–orbit coupling wasn't run, since so plain a metal would have no gap with it either.", "The remaining notes are on the crystal's structure and ground state.", "The crystal's relaxation moved far from the starting structure."]}, "run_times": {"this_property": ["HSE06 single point with band energies (10 atoms, 72 k-points, bands at 12 k-points): 39 s on 16 vCPUs (AMD EPYC)."]}}